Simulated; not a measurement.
{"material": "amorphous Zr₀.₉Ga₀.₁O₁.₉₅ on GaN", "family": "amorphous insulators on GaN and silicon carbide", "design": {"channel": "GaN", "host": "Zr", "guest": "Ga", "share": 0.1, "nitrogen": 0}, "what": "one periodic stack of amorphous Zr₀.₉Ga₀.₁O₁.₉₅ and GaN(0001), with two interfaces", "formula": "Ga124Zr33H18N120O81", "method": "Quenched from the melt with the learned potential PET-MAD, and partly relaxed in r²SCAN with the channel's inner planes held. The barriers use this stack's line-up, HSE06 edges for the channel, and dielectric-dependent PBE0 edges for the vibrating glass. The channel is two mirrored halves, whose backs are capped with hydrogen and face each other across a gap.", "check_against_measurements": {"summary": "Barriers for holes were compared with 18 photoemission values from three groups, mostly of simple oxides on GaN. A change of insulator within one group's values was 0.63 eV off, against 1.03 eV for predicting no change, but among the metal oxides alone it was hardly better than predicting no change. Barriers for electrons failed the same check (1.6 eV off, no better than no change), and oxynitrides, the interface's own dipole and the other properties are unchecked.", "properties": {"barrier for holes": {"bar": "missed, with an error in a change of 0.63 eV, where 0.5 was allowed and predicting no change gives 1.03", "least_change_taken_as_resolved": "0.65 eV"}}, "failed": {"barrier for electrons": "an error in a change of 1.63 eV, against a bar of 0.50 and 1.60 for predicting no change"}}, "known_limit": "Against 12 measured cases on GaN and SiC, ten of this method's conduction edges were within about 0.8 eV, as often high as low. MgO's was about 3 eV too low, and that of an oxide of Al and Ti 1.5 eV too high. So a change in the barrier for electrons between insulators was no better than predicting none.", "caveats": ["By our own rule, a cell is partly crystallised if its cations' strongest Bragg peak is over half a perfect crystal's. Glassy ones have 0.15 to 0.4 of it, and some lie between.", "The hybrid's gaps of these glasses can miss those of real films by about 2 eV either way. Silica's is 9.9 eV against a measured 8.9 (Afanas'ev and Stesmans, 2000), and MgO's barriers on GaN are 2.3 eV for holes and 0.1 for electrons, against a measured 1.2 and 2.8 (Supardan and colleagues, 2019)."], "against_photoemission": "This very pair wasn't compared. In the check's ZrO₂ on GaN, the insulator's conduction edge over the channel's valence edge is 0.32 eV below one group's measured value, and the barrier for holes is 0.75 eV above one group's measured value. This design may miss by another amount.", "quench_ps": 13.8, "partly_crystallised": false, "strongest_bragg_peak_of_the_cations": 0.366, "barriers_ev": {"electrons": 1.716, "holes": 0.776}, "r2scan_gap_at_one_k_point_ev": 2.11, "largest_force_left_ev_angstrom": 0.116, "structure_from_learned_potential": {"lattice_angstrom": [[9.567, 5.524, 0.0], [-9.567, 5.524, 0.0], [0.0, 0.0, 46.462]], "sites_fractional": [["Ga", 0.0001, 0.4997, 0.6037], ["Ga", 0.1602, 0.8323, 0.6015], ["Ga", 0.9996, 0.001, 0.6036], ["Ga", 0.1659, 0.3329, 0.604], ["Ga", 0.3308, 0.6672, 0.6037], ["Ga", 0.3308, 0.164, 0.6035], ["Ga", 0.497, 0.4977, 0.6055], ["Ga", 0.6672, 0.8333, 0.6053], ["Ga", 0.4994, 0.0007, 0.6027], ["Ga", 0.6661, 0.3365, 0.604], ["Ga", 0.8319, 0.6687, 0.6048], ["Ga", 0.8289, 0.1638, 0.6039], ["N", 0.1642, 0.6651, 0.5894], ["N", 0.332, 0.999, 0.5894], ["N", 0.1653, 0.1674, 0.5898], ["N", 0.3332, 0.5011, 0.5907], ["N", 0.5001, 0.8321, 0.5905], ["N", 0.4988, 0.3332, 0.5904], ["N", 0.6626, 0.665, 0.5911], ["N", 0.8308, 0.9996, 0.5901], ["N", 0.6646, 0.169, 0.59], ["N", 0.8347, 0.5032, 0.5906], ["N", 0.9944, 0.8325, 0.5892], ["N", 0.9978, 0.3304, 0.5905], ["Ga", 0.1663, 0.666, 0.5477], ["Ga", 0.3335, 0.0003, 0.5477], ["Ga", 0.1663, 0.1667, 0.548], ["Ga", 0.3338, 0.5002, 0.5484], ["Ga", 0.5004, 0.8328, 0.5483], ["Ga", 0.5, 0.3336, 0.5483], ["Ga", 0.666, 0.6664, 0.5488], ["Ga", 0.8328, 0.9998, 0.5483], ["Ga", 0.6666, 0.1674, 0.548], ["Ga", 0.8338, 0.5009, 0.5484], ["Ga", 0.9986, 0.8329, 0.5477], ["Ga", 0.9998, 0.3327, 0.5483], ["N", 0.0, 0.5, 0.5342], ["N", 0.1667, 0.8333, 0.5342], ["N", 0.0, 0.0, 0.5342], ["N", 0.1667, 0.3333, 0.5342], ["N", 0.3333, 0.6667, 0.5342], ["N", 0.3333, 0.1667, 0.5342], ["N", 0.5, 0.5, 0.5342], ["N", 0.6667, 0.8333, 0.5342], ["N", 0.5, 0.0, 0.5342], ["N", 0.6667, 0.3333, 0.5342], ["N", 0.8333, 0.6667, 0.5342], ["N", 0.8333, 0.1667, 0.5342], ["Ga", 0.0, 0.5, 0.4921], ["Ga", 0.1667, 0.8333, 0.4921], ["Ga", 0.0, 0.0, 0.4921], ["Ga", 0.1667, 0.3333, 0.4921], ["Ga", 0.3333, 0.6667, 0.4921], ["Ga", 0.3333, 0.1667, 0.4921], ["Ga", 0.5, 0.5, 0.4921], ["Ga", 0.6667, 0.8333, 0.4921], ["Ga", 0.5, 0.0, 0.4921], ["Ga", 0.6667, 0.3333, 0.4921], ["Ga", 0.8333, 0.6667, 0.4921], ["Ga", 0.8333, 0.1667, 0.4921], ["N", 0.1667, 0.6667, 0.4783], ["N", 0.3333, 1.0, 0.4783], ["N", 0.1667, 0.1667, 0.4783], ["N", 0.3333, 0.5, 0.4783], ["N", 0.5, 0.8333, 0.4783], ["N", 0.5, 0.3333, 0.4783], ["N", 0.6667, 0.6667, 0.4783], ["N", 0.8333, 1.0, 0.4783], ["N", 0.6667, 0.1667, 0.4783], ["N", 0.8333, 0.5, 0.4783], ["N", 0.0, 0.8333, 0.4783], ["N", 1.0, 0.3333, 0.4783], ["Ga", 0.1667, 0.6667, 0.4362], ["Ga", 0.3333, 1.0, 0.4362], ["Ga", 0.1667, 0.1667, 0.4362], ["Ga", 0.3333, 0.5, 0.4362], ["Ga", 0.5, 0.8333, 0.4362], ["Ga", 0.5, 0.3333, 0.4362], ["Ga", 0.6667, 0.6667, 0.4362], ["Ga", 0.8333, 1.0, 0.4362], ["Ga", 0.6667, 0.1667, 0.4362], ["Ga", 0.8333, 0.5, 0.4362], ["Ga", 0.0, 0.8333, 0.4362], ["Ga", 1.0, 0.3333, 0.4362], ["N", 0.0, 0.5, 0.4224], ["N", 0.1667, 0.8333, 0.4224], ["N", 0.0, 0.0, 0.4224], ["N", 0.1667, 0.3333, 0.4224], ["N", 0.3333, 0.6667, 0.4224], ["N", 0.3333, 0.1667, 0.4224], ["N", 0.5, 0.5, 0.4224], ["N", 0.6667, 0.8333, 0.4224], ["N", 0.5, 0.0, 0.4224], ["N", 0.6667, 0.3333, 0.4224], ["N", 0.8333, 0.6667, 0.4224], ["N", 0.8333, 0.1667, 0.4224], ["Ga", 0.0, 0.5, 0.3803], ["Ga", 0.1667, 0.8333, 0.3803], ["Ga", 0.0, 0.0, 0.3803], ["Ga", 0.1667, 0.3333, 0.3803], ["Ga", 0.3333, 0.6667, 0.3803], ["Ga", 0.3333, 0.1667, 0.3803], ["Ga", 0.5, 0.5, 0.3803], ["Ga", 0.6667, 0.8333, 0.3803], ["Ga", 0.5, 0.0, 0.3803], ["Ga", 0.6667, 0.3333, 0.3803], ["Ga", 0.8333, 0.6667, 0.3803], ["Ga", 0.8333, 0.1667, 0.3803], ["N", 0.1667, 0.6667, 0.3665], ["N", 0.3333, 1.0, 0.3665], ["N", 0.1667, 0.1667, 0.3665], ["N", 0.3333, 0.5, 0.3665], ["N", 0.5, 0.8333, 0.3665], ["N", 0.5, 0.3333, 0.3665], ["N", 0.6667, 0.6667, 0.3665], ["N", 0.8333, 1.0, 0.3665], ["N", 0.6667, 0.1667, 0.3665], ["N", 0.8333, 0.5, 0.3665], ["N", 0.0, 0.8333, 0.3665], ["N", 1.0, 0.3333, 0.3665], ["H", 0.3333, 1.0, 0.3446], ["H", 0.1667, 0.1667, 0.3446], ["H", 0.3333, 0.5, 0.3446], ["H", 0.5, 0.8333, 0.3446], ["H", 0.6667, 0.6667, 0.3446], ["H", 0.6667, 0.1667, 0.3446], ["H", 0.8333, 0.5, 0.3446], ["H", 0.0, 0.8333, 0.3446], ["H", 1.0, 0.3333, 0.3446], ["Ga", 0.0006, 0.5043, 0.9996], ["Ga", 0.1652, 0.8315, 0.007], ["Ga", 0.0037, 0.9972, 0.0005], ["Ga", 0.1659, 0.3342, 0.0014], ["Ga", 0.3367, 0.6648, 0.0017], ["Ga", 0.3306, 0.1671, 0.9974], ["Ga", 0.4991, 0.4992, 0.0002], ["Ga", 0.6699, 0.8338, 0.9981], ["Ga", 0.5035, 0.0036, 0.0008], ["Ga", 0.6681, 0.3347, 0.0009], ["Ga", 0.8305, 0.6628, 0.9993], ["Ga", 0.8341, 0.1693, 0.0004], ["N", 0.1716, 0.6678, 0.015], ["N", 0.3334, 0.0012, 0.0131], ["N", 0.1661, 0.1662, 0.0139], ["N", 0.3343, 0.4988, 0.0147], ["N", 0.5035, 0.8347, 0.0132], ["N", 0.4972, 0.3306, 0.0132], ["N", 0.6653, 0.6673, 0.0135], ["N", 0.8356, 0.0004, 0.0126], ["N", 0.6679, 0.1683, 0.0147], ["N", 0.8339, 0.5011, 0.0143], ["N", 0.9965, 0.8269, 0.0152], ["N", 0.9998, 0.3373, 0.014], ["Ga", 0.1671, 0.6652, 0.057], ["Ga", 0.3351, 0.0023, 0.0562], ["Ga", 0.1671, 0.1667, 0.0557], ["Ga", 0.3338, 0.4995, 0.0564], ["Ga", 0.5013, 0.8336, 0.0556], ["Ga", 0.4994, 0.3329, 0.0554], ["Ga", 0.6663, 0.6669, 0.0555], ["Ga", 0.8332, 0.9998, 0.0553], ["Ga", 0.6675, 0.1675, 0.0562], ["Ga", 0.8335, 0.5005, 0.0559], ["Ga", 0.9977, 0.8321, 0.057], ["Ga", 0.9999, 0.3339, 0.0559], ["N", 0.0, 0.5, 0.0697], ["N", 0.1667, 0.8333, 0.0697], ["N", 0.0, 0.0, 0.0697], ["N", 0.1667, 0.3333, 0.0697], ["N", 0.3333, 0.6667, 0.0697], ["N", 0.3333, 0.1667, 0.0697], ["N", 0.5, 0.5, 0.0697], ["N", 0.6667, 0.8333, 0.0697], ["N", 0.5, 0.0, 0.0697], ["N", 0.6667, 0.3333, 0.0697], ["N", 0.8333, 0.6667, 0.0697], ["N", 0.8333, 0.1667, 0.0697], ["Ga", 0.0, 0.5, 0.1118], ["Ga", 0.1667, 0.8333, 0.1118], ["Ga", 0.0, 0.0, 0.1118], ["Ga", 0.1667, 0.3333, 0.1118], ["Ga", 0.3333, 0.6667, 0.1118], ["Ga", 0.3333, 0.1667, 0.1118], ["Ga", 0.5, 0.5, 0.1118], ["Ga", 0.6667, 0.8333, 0.1118], ["Ga", 0.5, 0.0, 0.1118], ["Ga", 0.6667, 0.3333, 0.1118], ["Ga", 0.8333, 0.6667, 0.1118], ["Ga", 0.8333, 0.1667, 0.1118], ["N", 0.1667, 0.6667, 0.1256], ["N", 0.3333, 1.0, 0.1256], ["N", 0.1667, 0.1667, 0.1256], ["N", 0.3333, 0.5, 0.1256], ["N", 0.5, 0.8333, 0.1256], ["N", 0.5, 0.3333, 0.1256], ["N", 0.6667, 0.6667, 0.1256], ["N", 0.8333, 1.0, 0.1256], ["N", 0.6667, 0.1667, 0.1256], ["N", 0.8333, 0.5, 0.1256], ["N", 0.0, 0.8333, 0.1256], ["N", 1.0, 0.3333, 0.1256], ["Ga", 0.1667, 0.6667, 0.1677], ["Ga", 0.3333, 1.0, 0.1677], ["Ga", 0.1667, 0.1667, 0.1677], ["Ga", 0.3333, 0.5, 0.1677], ["Ga", 0.5, 0.8333, 0.1677], ["Ga", 0.5, 0.3333, 0.1677], ["Ga", 0.6667, 0.6667, 0.1677], ["Ga", 0.8333, 1.0, 0.1677], ["Ga", 0.6667, 0.1667, 0.1677], ["Ga", 0.8333, 0.5, 0.1677], ["Ga", 0.0, 0.8333, 0.1677], ["Ga", 1.0, 0.3333, 0.1677], ["N", 0.0, 0.5, 0.1815], ["N", 0.1667, 0.8333, 0.1815], ["N", 0.0, 0.0, 0.1815], ["N", 0.1667, 0.3333, 0.1815], ["N", 0.3333, 0.6667, 0.1815], ["N", 0.3333, 0.1667, 0.1815], ["N", 0.5, 0.5, 0.1815], ["N", 0.6667, 0.8333, 0.1815], ["N", 0.5, 0.0, 0.1815], ["N", 0.6667, 0.3333, 0.1815], ["N", 0.8333, 0.6667, 0.1815], ["N", 0.8333, 0.1667, 0.1815], ["Ga", 0.0, 0.5, 0.2236], ["Ga", 0.1667, 0.8333, 0.2236], ["Ga", 0.0, 0.0, 0.2236], ["Ga", 0.1667, 0.3333, 0.2236], ["Ga", 0.3333, 0.6667, 0.2236], ["Ga", 0.3333, 0.1667, 0.2236], ["Ga", 0.5, 0.5, 0.2236], ["Ga", 0.6667, 0.8333, 0.2236], ["Ga", 0.5, 0.0, 0.2236], ["Ga", 0.6667, 0.3333, 0.2236], ["Ga", 0.8333, 0.6667, 0.2236], ["Ga", 0.8333, 0.1667, 0.2236], ["N", 0.1667, 0.6667, 0.2374], ["N", 0.3333, 1.0, 0.2374], ["N", 0.1667, 0.1667, 0.2374], ["N", 0.3333, 0.5, 0.2374], ["N", 0.5, 0.8333, 0.2374], ["N", 0.5, 0.3333, 0.2374], ["N", 0.6667, 0.6667, 0.2374], ["N", 0.8333, 1.0, 0.2374], ["N", 0.6667, 0.1667, 0.2374], ["N", 0.8333, 0.5, 0.2374], ["N", 0.0, 0.8333, 0.2374], ["N", 1.0, 0.3333, 0.2374], ["H", 0.3333, 1.0, 0.2593], ["H", 0.1667, 0.1667, 0.2593], ["H", 0.3333, 0.5, 0.2593], ["H", 0.5, 0.8333, 0.2593], ["H", 0.6667, 0.6667, 0.2593], ["H", 0.6667, 0.1667, 0.2593], ["H", 0.8333, 0.5, 0.2593], ["H", 0.0, 0.8333, 0.2593], ["H", 1.0, 0.3333, 0.2593], ["Zr", 0.3237, 0.6578, 0.7941], ["O", 0.2988, 0.4638, 0.6959], ["Zr", 0.3448, 0.8239, 0.7273], ["O", 0.4698, 0.8488, 0.6925], ["O", 0.4983, 0.8531, 0.7955], ["O", 0.4928, 0.9786, 0.6427], ["Zr", 0.3154, 0.2974, 0.6686], ["Zr", 0.4059, 0.7291, 0.8672], ["Zr", 0.9807, 0.6541, 0.7162], ["O", 0.3768, 0.3338, 0.848], ["O", 0.6728, 0.8397, 0.9569], ["O", 0.8723, 0.3047, 0.9103], ["O", 0.6937, 0.3676, 0.6437], ["O", 0.668, 0.8498, 0.7459], ["O", 0.1537, 0.664, 0.7992], ["O", 0.1919, 0.6428, 0.874], ["Zr", 0.4912, 0.0093, 0.8257], ["O", 0.5068, 0.4954, 0.7414], ["O", 0.3047, 0.6691, 0.6438], ["O", 0.3404, 0.6582, 0.9614], ["O", 0.0142, 0.0204, 0.7456], ["O", 0.0024, 0.472, 0.6437], ["O", 0.0103, 0.8451, 0.6979], ["O", 0.1938, 0.2693, 0.9129], ["O", 0.8326, 0.1808, 0.7465], ["O", 0.3533, 0.154, 0.7438], ["O", 0.9947, 0.3347, 0.6923], ["O", 0.3362, 0.4786, 0.7868], ["Zr", 0.6796, 0.1909, 0.9323], ["O", 0.1599, 0.1587, 0.6982], ["O", 0.1546, 0.83, 0.6405], ["Zr", 0.5135, 0.175, 0.7138], ["O", 0.6606, 0.4348, 0.8604], ["Zr", 0.6935, 0.82, 0.8251], ["O", 0.3489, 0.8852, 0.8595], ["Zr", 0.3359, 0.4651, 0.9287], ["Zr", 0.5111, 0.8499, 0.9368], ["O", 0.8268, 0.4902, 0.6924], ["Zr", 0.7313, 0.3529, 0.8272], ["O", 0.5544, 0.3606, 0.801], ["Zr", 0.3155, 0.4648, 0.7406], ["O", 0.3856, 0.0553, 0.799], ["O", 0.8965, 0.3703, 0.8498], ["Ga", 0.8265, 0.3441, 0.7548], ["O", 0.6755, 0.3453, 0.9616], ["Ga", 0.1764, 0.6252, 0.9417], ["O", 0.9681, 0.6436, 0.8847], ["O", 0.7989, 0.66, 0.9604], ["O", 0.6694, 0.1656, 0.6919], ["Ga", 0.9549, 0.9474, 0.7809], ["O", 0.611, 0.3015, 0.9106], ["O", 0.5837, 0.886, 0.8493], ["Zr", 0.6692, 0.0073, 0.7677], ["Ga", 0.4764, 0.2087, 0.7761], ["Zr", 0.6776, 0.6753, 0.7461], ["O", 0.3309, 0.9894, 0.6982], ["Zr", 0.9685, 0.6436, 0.7884], ["O", 0.9884, 0.9872, 0.6424], ["Zr", 0.1679, 0.0046, 0.7232], ["O", 0.8622, 0.6732, 0.7506], ["O", 0.1647, 0.347, 0.9622], ["O", 0.2951, 0.0681, 0.8942], ["O", 0.0449, 0.8747, 0.9122], ["O", 0.4679, 0.4226, 0.9071], ["Zr", 0.998, 0.4805, 0.8821], ["Zr", 0.465, 0.2676, 0.8755], ["Zr", 0.4758, 0.4799, 0.8177], ["O", 0.9485, 0.0538, 0.9224], ["O", 0.9779, 0.516, 0.7441], ["Zr", 0.866, 0.8573, 0.6702], ["O", 0.3068, 0.1509, 0.9586], ["O", 0.857, 0.5893, 0.8261], ["O", 0.1421, 0.4746, 0.9171], ["O", 0.6356, 0.6687, 0.7923], ["O", 0.7943, 0.1567, 0.6436], ["Zr", 0.9879, 0.1783, 0.7184], ["O", 0.6707, 0.139, 0.8026], ["O", 0.5284, 0.0153, 0.9616], ["O", 0.6335, 0.2789, 0.7485], ["O", 0.3206, 0.1666, 0.6425], ["O", 0.8274, 0.0015, 0.6931], ["O", 0.0191, 0.9524, 0.9634], ["O", 0.3263, 0.654, 0.7483], ["O", 0.4903, 0.4915, 0.9599], ["Zr", 0.7911, 0.6474, 0.8628], ["O", 0.5571, 0.1808, 0.8508], ["Zr", 0.1733, 0.083, 0.9264], ["O", 0.7435, 0.6601, 0.9077], ["Zr", 0.1735, 0.5024, 0.6701], ["O", 0.1911, 0.3556, 0.6441], ["O", 0.2693, 0.8002, 0.9238], ["Zr", 0.8638, 0.8369, 0.9335], ["O", 0.849, 0.8403, 0.849], ["O", 0.1778, 0.6785, 0.694], ["O", 0.6837, 0.8496, 0.6457], ["O", 0.1629, 0.8214, 0.7402], ["O", 0.8445, 0.4196, 0.7903], ["Zr", 0.6395, 0.4799, 0.9336], ["Zr", 0.8292, 0.3293, 0.6673], ["O", 0.8392, 0.1916, 0.9609], ["Zr", 0.6631, 0.5122, 0.6711], ["O", 0.1286, 0.3053, 0.7456], ["Zr", 0.6526, 0.9819, 0.671], ["O", 0.8187, 0.9763, 0.7948], ["O", 0.8083, 0.6732, 0.6448], ["O", 0.4931, 0.4759, 0.6459], ["O", 0.5049, 0.9986, 0.7433], ["O", 0.3627, 0.6062, 0.8337], ["O", 0.4979, 0.3255, 0.6915], ["O", 0.0221, 0.5668, 0.9626], ["O", 0.0126, 0.842, 0.7966], ["Zr", 0.3069, 0.8478, 0.6626], ["O", 0.5996, 0.6303, 0.8481], ["Zr", 0.1841, 0.8287, 0.8884], ["Zr", 0.0029, 0.2524, 0.9315], ["O", 0.7133, 0.6723, 0.6991], ["O", 0.4374, 0.6729, 0.9082], ["O", 0.6075, 0.0057, 0.9108]]}, "structure_after_r2scan": {"lattice_angstrom": [[9.567, 5.524, 0.0], [-9.567, 5.524, 0.0], [0.0, 0.0, 46.462]], "sites_fractional": [["Ga", 0.0009, 0.4996, 0.6036], ["Ga", 0.1613, 0.8323, 0.6013], ["Ga", 0.0001, 0.0008, 0.6034], ["Ga", 0.1669, 0.3331, 0.6039], ["Ga", 0.3314, 0.6672, 0.6036], ["Ga", 0.3315, 0.1646, 0.6032], ["Ga", 0.4981, 0.4979, 0.6055], ["Ga", 0.6677, 0.8335, 0.6052], ["Ga", 0.4998, 0.0005, 0.6026], ["Ga", 0.6669, 0.3366, 0.6039], ["Ga", 0.8325, 0.6688, 0.6046], ["Ga", 0.8296, 0.1639, 0.6037], ["N", 0.1649, 0.6649, 0.5892], ["N", 0.3328, 0.9994, 0.5893], ["N", 0.1658, 0.1676, 0.5897], ["N", 0.3341, 0.5013, 0.5907], ["N", 0.5007, 0.8322, 0.5904], ["N", 0.4998, 0.3337, 0.5902], ["N", 0.6635, 0.6653, 0.591], ["N", 0.8312, 0.9997, 0.59], ["N", 0.665, 0.1689, 0.5899], ["N", 0.8356, 0.5035, 0.5905], ["N", 0.9952, 0.8325, 0.5891], ["N", 0.9986, 0.3305, 0.5904], ["Ga", 0.1664, 0.666, 0.5477], ["Ga", 0.3336, 0.0004, 0.5477], ["Ga", 0.1664, 0.1668, 0.548], ["Ga", 0.334, 0.5003, 0.5485], ["Ga", 0.5005, 0.8329, 0.5483], ["Ga", 0.5002, 0.3337, 0.5483], ["Ga", 0.666, 0.6665, 0.5488], ["Ga", 0.8329, 0.9998, 0.5483], ["Ga", 0.6666, 0.1673, 0.548], ["Ga", 0.834, 0.5011, 0.5484], ["Ga", 0.9986, 0.8329, 0.5477], ["Ga", 0.9999, 0.3327, 0.5483], ["N", 0.0, 0.5, 0.5342], ["N", 0.1667, 0.8333, 0.5342], ["N", 0.0, 0.0, 0.5342], ["N", 0.1667, 0.3333, 0.5342], ["N", 0.3333, 0.6667, 0.5342], ["N", 0.3333, 0.1667, 0.5342], ["N", 0.5, 0.5, 0.5342], ["N", 0.6667, 0.8333, 0.5342], ["N", 0.5, 0.0, 0.5342], ["N", 0.6667, 0.3333, 0.5342], ["N", 0.8333, 0.6667, 0.5342], ["N", 0.8333, 0.1667, 0.5342], ["Ga", 0.0, 0.5, 0.4921], ["Ga", 0.1667, 0.8333, 0.4921], ["Ga", 0.0, 0.0, 0.4921], ["Ga", 0.1667, 0.3333, 0.4921], ["Ga", 0.3333, 0.6667, 0.4921], ["Ga", 0.3333, 0.1667, 0.4921], ["Ga", 0.5, 0.5, 0.4921], ["Ga", 0.6667, 0.8333, 0.4921], ["Ga", 0.5, 0.0, 0.4921], ["Ga", 0.6667, 0.3333, 0.4921], ["Ga", 0.8333, 0.6667, 0.4921], ["Ga", 0.8333, 0.1667, 0.4921], ["N", 0.1667, 0.6667, 0.4783], ["N", 0.3333, 1.0, 0.4783], ["N", 0.1667, 0.1667, 0.4783], ["N", 0.3333, 0.5, 0.4783], ["N", 0.5, 0.8333, 0.4783], ["N", 0.5, 0.3333, 0.4783], ["N", 0.6667, 0.6667, 0.4783], ["N", 0.8333, 1.0, 0.4783], ["N", 0.6667, 0.1667, 0.4783], ["N", 0.8333, 0.5, 0.4783], ["N", 0.0, 0.8333, 0.4783], ["N", 1.0, 0.3333, 0.4783], ["Ga", 0.1667, 0.6667, 0.4362], ["Ga", 0.3333, 1.0, 0.4362], ["Ga", 0.1667, 0.1667, 0.4362], ["Ga", 0.3333, 0.5, 0.4362], ["Ga", 0.5, 0.8333, 0.4362], ["Ga", 0.5, 0.3333, 0.4362], ["Ga", 0.6667, 0.6667, 0.4362], ["Ga", 0.8333, 1.0, 0.4362], ["Ga", 0.6667, 0.1667, 0.4362], ["Ga", 0.8333, 0.5, 0.4362], ["Ga", 0.0, 0.8333, 0.4362], ["Ga", 1.0, 0.3333, 0.4362], ["N", 0.0, 0.5, 0.4224], ["N", 0.1667, 0.8333, 0.4224], ["N", 0.0, 0.0, 0.4224], ["N", 0.1667, 0.3333, 0.4224], ["N", 0.3333, 0.6667, 0.4224], ["N", 0.3333, 0.1667, 0.4224], ["N", 0.5, 0.5, 0.4224], ["N", 0.6667, 0.8333, 0.4224], ["N", 0.5, 0.0, 0.4224], ["N", 0.6667, 0.3333, 0.4224], ["N", 0.8333, 0.6667, 0.4224], ["N", 0.8333, 0.1667, 0.4224], ["Ga", 0.0, 0.5, 0.3803], ["Ga", 0.1667, 0.8333, 0.3803], ["Ga", 0.0, 0.0, 0.3803], ["Ga", 0.1667, 0.3333, 0.3803], ["Ga", 0.3333, 0.6667, 0.3803], ["Ga", 0.3333, 0.1667, 0.3803], ["Ga", 0.5, 0.5, 0.3803], ["Ga", 0.6667, 0.8333, 0.3803], ["Ga", 0.5, 0.0, 0.3803], ["Ga", 0.6667, 0.3333, 0.3803], ["Ga", 0.8333, 0.6667, 0.3803], ["Ga", 0.8333, 0.1667, 0.3803], ["N", 0.1667, 0.6667, 0.3665], ["N", 0.3333, 1.0, 0.3665], ["N", 0.1667, 0.1667, 0.3665], ["N", 0.3333, 0.5, 0.3665], ["N", 0.5, 0.8333, 0.3665], ["N", 0.5, 0.3333, 0.3665], ["N", 0.6667, 0.6667, 0.3665], ["N", 0.8333, 1.0, 0.3665], ["N", 0.6667, 0.1667, 0.3665], ["N", 0.8333, 0.5, 0.3665], ["N", 0.0, 0.8333, 0.3665], ["N", 1.0, 0.3333, 0.3665], ["H", 0.3333, 1.0, 0.3446], ["H", 0.1667, 0.1667, 0.3446], ["H", 0.3333, 0.5, 0.3446], ["H", 0.5, 0.8333, 0.3446], ["H", 0.6667, 0.6667, 0.3446], ["H", 0.6667, 0.1667, 0.3446], ["H", 0.8333, 0.5, 0.3446], ["H", 0.0, 0.8333, 0.3446], ["H", 1.0, 0.3333, 0.3446], ["Ga", 0.0018, 0.5047, 0.9993], ["Ga", 0.1655, 0.8319, 0.0062], ["Ga", 0.0062, 0.997, 0.9999], ["Ga", 0.167, 0.3347, 0.0012], ["Ga", 0.3377, 0.6654, 0.0014], ["Ga", 0.3323, 0.1681, 0.9971], ["Ga", 0.5002, 0.4997, 0.0], ["Ga", 0.6716, 0.8339, 0.9979], ["Ga", 0.5045, 0.0035, 0.0004], ["Ga", 0.6692, 0.3345, 0.0007], ["Ga", 0.8314, 0.6625, 0.9994], ["Ga", 0.8356, 0.1696, 0.0], ["N", 0.1726, 0.6685, 0.0147], ["N", 0.3345, 0.0015, 0.0128], ["N", 0.1675, 0.1667, 0.0137], ["N", 0.3354, 0.4995, 0.0146], ["N", 0.5051, 0.835, 0.0131], ["N", 0.4989, 0.3316, 0.0132], ["N", 0.6663, 0.6674, 0.0135], ["N", 0.838, 0.0008, 0.0123], ["N", 0.6692, 0.1681, 0.0145], ["N", 0.8352, 0.5008, 0.0142], ["N", 0.9971, 0.8268, 0.0152], ["N", 0.0009, 0.3376, 0.0139], ["Ga", 0.1671, 0.6654, 0.0567], ["Ga", 0.335, 0.0022, 0.0559], ["Ga", 0.1671, 0.1667, 0.0555], ["Ga", 0.3339, 0.4995, 0.0562], ["Ga", 0.5015, 0.8337, 0.0554], ["Ga", 0.4996, 0.333, 0.0553], ["Ga", 0.6664, 0.667, 0.0554], ["Ga", 0.8336, 0.9999, 0.055], ["Ga", 0.6676, 0.1675, 0.056], ["Ga", 0.8337, 0.5004, 0.0558], ["Ga", 0.9978, 0.8321, 0.0569], ["Ga", 0.9999, 0.334, 0.0557], ["N", 0.0, 0.5, 0.0697], ["N", 0.1667, 0.8333, 0.0697], ["N", 0.0, 0.0, 0.0697], ["N", 0.1667, 0.3333, 0.0697], ["N", 0.3333, 0.6667, 0.0697], ["N", 0.3333, 0.1667, 0.0697], ["N", 0.5, 0.5, 0.0697], ["N", 0.6667, 0.8333, 0.0697], ["N", 0.5, 0.0, 0.0697], ["N", 0.6667, 0.3333, 0.0697], ["N", 0.8333, 0.6667, 0.0697], ["N", 0.8333, 0.1667, 0.0697], ["Ga", 0.0, 0.5, 0.1118], ["Ga", 0.1667, 0.8333, 0.1118], ["Ga", 0.0, 0.0, 0.1118], ["Ga", 0.1667, 0.3333, 0.1118], ["Ga", 0.3333, 0.6667, 0.1118], ["Ga", 0.3333, 0.1667, 0.1118], ["Ga", 0.5, 0.5, 0.1118], ["Ga", 0.6667, 0.8333, 0.1118], ["Ga", 0.5, 0.0, 0.1118], ["Ga", 0.6667, 0.3333, 0.1118], ["Ga", 0.8333, 0.6667, 0.1118], ["Ga", 0.8333, 0.1667, 0.1118], ["N", 0.1667, 0.6667, 0.1256], ["N", 0.3333, 1.0, 0.1256], ["N", 0.1667, 0.1667, 0.1256], ["N", 0.3333, 0.5, 0.1256], ["N", 0.5, 0.8333, 0.1256], ["N", 0.5, 0.3333, 0.1256], ["N", 0.6667, 0.6667, 0.1256], ["N", 0.8333, 1.0, 0.1256], ["N", 0.6667, 0.1667, 0.1256], ["N", 0.8333, 0.5, 0.1256], ["N", 0.0, 0.8333, 0.1256], ["N", 1.0, 0.3333, 0.1256], ["Ga", 0.1667, 0.6667, 0.1677], ["Ga", 0.3333, 1.0, 0.1677], ["Ga", 0.1667, 0.1667, 0.1677], ["Ga", 0.3333, 0.5, 0.1677], ["Ga", 0.5, 0.8333, 0.1677], ["Ga", 0.5, 0.3333, 0.1677], ["Ga", 0.6667, 0.6667, 0.1677], ["Ga", 0.8333, 1.0, 0.1677], ["Ga", 0.6667, 0.1667, 0.1677], ["Ga", 0.8333, 0.5, 0.1677], ["Ga", 0.0, 0.8333, 0.1677], ["Ga", 1.0, 0.3333, 0.1677], ["N", 0.0, 0.5, 0.1815], ["N", 0.1667, 0.8333, 0.1815], ["N", 0.0, 0.0, 0.1815], ["N", 0.1667, 0.3333, 0.1815], ["N", 0.3333, 0.6667, 0.1815], ["N", 0.3333, 0.1667, 0.1815], ["N", 0.5, 0.5, 0.1815], ["N", 0.6667, 0.8333, 0.1815], ["N", 0.5, 0.0, 0.1815], ["N", 0.6667, 0.3333, 0.1815], ["N", 0.8333, 0.6667, 0.1815], ["N", 0.8333, 0.1667, 0.1815], ["Ga", 0.0, 0.5, 0.2236], ["Ga", 0.1667, 0.8333, 0.2236], ["Ga", 0.0, 0.0, 0.2236], ["Ga", 0.1667, 0.3333, 0.2236], ["Ga", 0.3333, 0.6667, 0.2236], ["Ga", 0.3333, 0.1667, 0.2236], ["Ga", 0.5, 0.5, 0.2236], ["Ga", 0.6667, 0.8333, 0.2236], ["Ga", 0.5, 0.0, 0.2236], ["Ga", 0.6667, 0.3333, 0.2236], ["Ga", 0.8333, 0.6667, 0.2236], ["Ga", 0.8333, 0.1667, 0.2236], ["N", 0.1667, 0.6667, 0.2374], ["N", 0.3333, 1.0, 0.2374], ["N", 0.1667, 0.1667, 0.2374], ["N", 0.3333, 0.5, 0.2374], ["N", 0.5, 0.8333, 0.2374], ["N", 0.5, 0.3333, 0.2374], ["N", 0.6667, 0.6667, 0.2374], ["N", 0.8333, 1.0, 0.2374], ["N", 0.6667, 0.1667, 0.2374], ["N", 0.8333, 0.5, 0.2374], ["N", 0.0, 0.8333, 0.2374], ["N", 1.0, 0.3333, 0.2374], ["H", 0.3333, 1.0, 0.2593], ["H", 0.1667, 0.1667, 0.2593], ["H", 0.3333, 0.5, 0.2593], ["H", 0.5, 0.8333, 0.2593], ["H", 0.6667, 0.6667, 0.2593], ["H", 0.6667, 0.1667, 0.2593], ["H", 0.8333, 0.5, 0.2593], ["H", 0.0, 0.8333, 0.2593], ["H", 1.0, 0.3333, 0.2593], ["Zr", 0.3264, 0.6572, 0.7939], ["O", 0.3008, 0.4635, 0.6956], ["Zr", 0.3468, 0.8235, 0.7272], ["O", 0.4707, 0.8486, 0.6922], ["O", 0.4984, 0.8536, 0.7947], ["O", 0.4926, 0.9775, 0.6424], ["Zr", 0.3171, 0.2975, 0.6687], ["Zr", 0.4065, 0.729, 0.8671], ["Zr", 0.9829, 0.6537, 0.716], ["O", 0.3796, 0.3318, 0.8474], ["O", 0.6757, 0.8382, 0.9569], ["O", 0.8739, 0.3005, 0.9096], ["O", 0.6961, 0.3684, 0.6433], ["O", 0.6729, 0.8529, 0.7454], ["O", 0.1564, 0.6647, 0.7982], ["O", 0.193, 0.6422, 0.8734], ["Zr", 0.4928, 0.0096, 0.8255], ["O", 0.511, 0.4985, 0.7402], ["O", 0.305, 0.6695, 0.6435], ["O", 0.3427, 0.6599, 0.9612], ["O", 0.0137, 0.0193, 0.7451], ["O", 0.0043, 0.4714, 0.6433], ["O", 0.0143, 0.8459, 0.6975], ["O", 0.1944, 0.2679, 0.9127], ["O", 0.8337, 0.1802, 0.746], ["O", 0.356, 0.1552, 0.7435], ["O", 0.9964, 0.3331, 0.6915], ["O", 0.34, 0.478, 0.7863], ["Zr", 0.6807, 0.1884, 0.932], ["O", 0.1607, 0.1567, 0.6978], ["O", 0.1566, 0.8298, 0.6402], ["Zr", 0.5163, 0.1753, 0.7135], ["O", 0.6629, 0.4341, 0.8604], ["Zr", 0.6965, 0.82, 0.8254], ["O", 0.3495, 0.8851, 0.8587], ["Zr", 0.3373, 0.4634, 0.9288], ["Zr", 0.5147, 0.8477, 0.9367], ["O", 0.8301, 0.4918, 0.6917], ["Zr", 0.734, 0.3528, 0.827], ["O", 0.5575, 0.3613, 0.8004], ["Zr", 0.3185, 0.4646, 0.7403], ["O", 0.3884, 0.0551, 0.7984], ["O", 0.9006, 0.372, 0.8489], ["Ga", 0.8298, 0.3442, 0.7549], ["O", 0.6757, 0.3426, 0.9614], ["Ga", 0.1789, 0.6251, 0.9413], ["O", 0.9706, 0.6422, 0.8841], ["O", 0.8008, 0.6577, 0.9605], ["O", 0.6699, 0.1658, 0.6912], ["Ga", 0.9541, 0.9483, 0.7806], ["O", 0.6142, 0.3004, 0.9104], ["O", 0.5835, 0.8849, 0.8488], ["Zr", 0.6705, 0.0075, 0.7675], ["Ga", 0.4791, 0.2093, 0.7757], ["Zr", 0.6814, 0.6772, 0.7459], ["O", 0.3331, 0.9904, 0.6982], ["Zr", 0.9714, 0.6466, 0.7884], ["O", 0.9894, 0.9871, 0.642], ["Zr", 0.1693, 0.0043, 0.7232], ["O", 0.8647, 0.6726, 0.7504], ["O", 0.1667, 0.3471, 0.9621], ["O", 0.2958, 0.0684, 0.894], ["O", 0.0458, 0.8742, 0.9113], ["O", 0.4695, 0.4209, 0.9072], ["Zr", 0.9997, 0.4786, 0.8817], ["Zr", 0.4667, 0.267, 0.8754], ["Zr", 0.4787, 0.4795, 0.8174], ["O", 0.9517, 0.0512, 0.9238], ["O", 0.9803, 0.5143, 0.7433], ["Zr", 0.8692, 0.8583, 0.6703], ["O", 0.3121, 0.1563, 0.9582], ["O", 0.8588, 0.5914, 0.8259], ["O", 0.1455, 0.4748, 0.9167], ["O", 0.6374, 0.6709, 0.7918], ["O", 0.7954, 0.1571, 0.6432], ["Zr", 0.9891, 0.178, 0.7181], ["O", 0.6728, 0.1406, 0.8023], ["O", 0.5299, 0.0128, 0.9613], ["O", 0.6368, 0.2793, 0.7482], ["O", 0.3214, 0.1682, 0.6421], ["O", 0.8299, 0.0028, 0.6925], ["O", 0.0281, 0.9485, 0.9635], ["O", 0.3298, 0.6538, 0.748], ["O", 0.4921, 0.4925, 0.9598], ["Zr", 0.7937, 0.6466, 0.8628], ["O", 0.5573, 0.1811, 0.8502], ["Zr", 0.1745, 0.0814, 0.9266], ["O", 0.7462, 0.6585, 0.9079], ["Zr", 0.1759, 0.5032, 0.6699], ["O", 0.1942, 0.3568, 0.6438], ["O", 0.2697, 0.799, 0.9231], ["Zr", 0.8676, 0.8332, 0.9337], ["O", 0.8517, 0.8399, 0.8492], ["O", 0.1799, 0.6791, 0.6937], ["O", 0.6847, 0.8506, 0.6454], ["O", 0.1648, 0.8212, 0.7398], ["O", 0.8463, 0.422, 0.79], ["Zr", 0.6408, 0.4776, 0.9337], ["Zr", 0.8312, 0.3296, 0.6672], ["O", 0.8418, 0.1924, 0.9606], ["Zr", 0.6655, 0.5131, 0.6711], ["O", 0.1313, 0.3049, 0.7449], ["Zr", 0.6536, 0.9816, 0.6709], ["O", 0.8184, 0.9764, 0.795], ["O", 0.8095, 0.6741, 0.6445], ["O", 0.4961, 0.4765, 0.6457], ["O", 0.5079, 0.999, 0.7426], ["O", 0.3674, 0.608, 0.8335], ["O", 0.5004, 0.3251, 0.6909], ["O", 0.0238, 0.5648, 0.9621], ["O", 0.0157, 0.845, 0.7958], ["Zr", 0.3077, 0.849, 0.6628], ["O", 0.6032, 0.6295, 0.8475], ["Zr", 0.1853, 0.8288, 0.8878], ["Zr", 0.0057, 0.2522, 0.9313], ["O", 0.7183, 0.6744, 0.6988], ["O", 0.44, 0.6723, 0.9079], ["O", 0.6084, 0.0028, 0.9105]]}, "definitions": "The barrier for holes is the channel's valence edge less the insulator's, and that for electrons is the insulator's conduction edge less the channel's. By our own rule, the glass's valence edge passes over one filled level for every 20 anions, which in oxides usually puts it 0.2 to 0.7 eV under the highest, and with nitrogen can put it further. Its conduction edge passes over up to as many empty levels that are spread over fewer than ten atoms.", "run_times": ["r²SCAN and HSE06 on the channel's crystal (4 atoms): 11 s on 16 vCPUs (Intel Xeon).", "melt, quench and vibrations of the glass with PET-MAD, 6 runs (103 atoms): 2,707 to 3,228 s each on 4 vCPUs (AMD EPYC).", "r²SCAN relaxation of the glass in the DFT code, 6 runs (103 atoms): 132 to 308 s each on 16 vCPUs (AMD EPYC).", "levels of the glass in the DFT code, once with HSE06 and twice with dielectric-dependent PBE0, 6 runs (103 atoms): 269 to 403 s each on 16 vCPUs (AMD EPYC, Intel Xeon).", "melt and quench of the insulator on the channel with PET-MAD, 10 runs (286 atoms): 1,227 to 2,098 s each on 16 vCPUs (AMD EPYC).", "r²SCAN relaxation of the stack in the DFT code, 10 runs (376 atoms): 314 to 930 s each on 16 vCPUs (Intel Xeon)."]}